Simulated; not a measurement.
{"formula": "VPdCu", "space_group": "P4/nmm", "property": "magnetic ground state among collinear orders", "method": {"name": "r²SCAN", "program": "dft", "known_error": "On metals of V to Ni other than oxides and halides in our tests, it told rightly whether a magnet has a net moment or is an antiferromagnet in 82 of 96, made strong magnets' net moments 14% too large on average, and gave moments to 13 of 22 that have no magnetic order. Its competing phases and elements may have used any of our builds. Put on one zero, their energies agreed within 0.13 meV per atom in nine of ten, but about one magnetic run in fifty ended in another state."}, "notes": ["The moments are spins alone, and a site's is that within a sphere whose radius is about 0.4 of its atom's shortest bond.", "The polarisation is averaged over about 0.1 eV.", "Moments that are too large can reverse the polarisation's sign, as they do in iron.", "In our tests r²SCAN made most magnetic metals' net moments too large, a few by over half. A weak moment can be several times too large, and even a large one may not be real."], "caution": "Some of these results are doubtful; see the notes after them.", "values": {"magnetic_order": "ferromagnetic", "kind_of_order_is_decided_in_this_method": false, "net_moment_μB_per_formula_unit": 0.56, "magnetisation_T": 0.16, "site_moments_μB": {"V": 0.5}, "spin_polarisation_at_fermi_level_percent": 25, "list_of_orders": [{"order": "spins opposed in none of the V–V pairs at 2.57 Å, none at 3.01 Å and all at 7.67 Å", "energy_meV_per_magnetic_atom": -1.1}, {"order": "parallel spins", "energy_meV_per_magnetic_atom": 0}, {"order": "spins opposed in 3/4 of the V–V pairs at 2.57 Å, half at 3.01 Å and 3/4 at 7.67 Å (0.9 μB on V)", "energy_meV_per_magnetic_atom": 17.2}, {"order": "spins opposed in half of the V–V pairs at 2.57 Å, half at 3.01 Å and half at 7.67 Å", "energy_meV_per_magnetic_atom": 21}]}, "structure": {"origin_choice": 2, "cell": {"a": 3.008, "c": 8.812}, "sites": [["V", "2c", 0.25, 0.25, 0.0821], ["Pd", "2c", 0.25, 0.25, 0.7462], ["Cu", "2c", 0.25, 0.25, 0.4312]], "relaxed_in": "r²SCAN", "starting_structure": "a calculated one from the Alexandria database"}, "ground_state": {"method": "r²SCAN", "program": "dft", "energy_above_hull_meV_per_atom": 43}, "notes_on_the_results": {"notes": ["By their coarse meshes of k-points, the list's energies can be several meV off.", "The magnetic order is undecided, since the lowest states are too close to rank with confidence. One of them has opposed spins and no net moment, and the values are for another.", "This is the lowest state found from nine collinear starts. The list's distances and energies, per V, are from rougher runs with fewer k-points, on the structure relaxed from parallel spins. With the full k-points, and relaxed only where that promised a gain, the best other state lies 0.3 meV per V higher. The list leaves out further states, from +23 up."]}}